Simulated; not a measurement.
{"formula": "NdPtGa", "space_group": "Pnma", "property": "relaxed structure and formation energy", "method": {"name": "r²SCAN", "program": "our DFT code", "known_error": "On compounds of trivalent lanthanides with 4f in the core in our tests, it missed measured volumes by 1.5% and five formation enthalpies by 0.1 eV per atom on average. Its competing phases and elements may have used one too. Put on one zero, their energies agreed within 0.13 meV per atom in nine of ten, but about one magnetic run in fifty ended in another state."}, "notes": ["A learned potential took the relaxation's first steps, and DFT finished it. No distortion of lower symmetry was looked for, except any that an order of spins or orbitals brings, so the crystal may be unstable against one.", "The values with spin–orbit coupling rest on a further run, with no atom moved. All the others leave it out. In our tests on six compounds, our DFT code and VASP differed by 0.01 eV per atom on average in the coupling's effect on the formation energy. The coupling's change in the states at the Fermi level is from a coarse mesh of k-points, which in our tests left it up to 0.06 per eV per atom off.", "The hull is built from a list of measured and predicted phases of these elements, in the same method. Most of those were relaxed by a learned potential and then loosely by DFT, which in a few left the potential's cell as it was.", "The states at the Fermi level are averaged over about 0.1 eV.", "The formation energy is relative to double hcp Nd, fcc Pt and α-Ga.", "Nd is calculated as trivalent, with its 4f electrons held in the core, so their moment and levels are left out. Its PAW file is pslibrary's, regenerated with an added f projector that was set by agreement with VASP.", "Holding 4f in the core leaves false steps in formation energy from one lanthanide to the next. The energy above the hull mostly cancels these steps. A frozen 4f shell overstates the lanthanides' contraction. In our r²SCAN tests against measured cells, insulators' volumes were typically 2% too large with Pr or Nd and 1 to 2% too small with Dy to Tm, against 0.5% too large with Y, La or Lu.", "Its values with spin–orbit coupling are our DFT code's without it, plus the changes that VASP finds in r²SCAN, since our DFT code can't add it with our PAW files that hold 4f electrons in the core."], "caution": "Some of these results are doubtful; see the notes after them.", "values": {"formation_energy_eV_per_atom": -1.127, "energy_above_hull_meV_per_atom": 0, "band_gap_eV": 0.0, "states_at_fermi_level_per_eV_per_atom": 0.54, "unenhanced_sommerfeld_coefficient_mJ_per_K2_per_mol_of_atoms": 1.26, "density_g_per_cm3": 10.92, "volume_Å3_per_atom": 20.74, "magnetic_order_without_4f_moments": "none", "formation_energy_with_spin_orbit_eV_per_atom": -1.115, "band_gap_with_spin_orbit_eV": 0.0, "states_at_fermi_level_with_spin_orbit_per_eV_per_atom": 0.52, "dimensions_of_bonding": 3, "is_polar": false, "nearest_neighbours_Å": {"Pt–Ga": 2.63, "Nd–Pt": 2.98}, "neighbours": {"Nd": "6 Pt at 2.98 to 3.51 Å, 6 Ga at 3.13 to 3.31 Å and 4 Nd (2 at 3.68 and 2 at 3.80 Å)", "Pt": "4 Ga (2 at 2.63, 1 at 2.66 and 1 at 2.76 Å) and 5 Nd (1 at 2.98, 2 at 3.09 and 2 at 3.22 Å)", "Ga": "4 Pt (2 at 2.63, 1 at 2.66 and 1 at 2.76 Å) and 6 Nd at 3.13 to 3.31 Å"}, "shortest_distances_of_other_pairs_Å": {"Ga–Ga": 3.51}, "lowest_mixture_of_other_formulas": [{"formula": "Nd3Pt4Ga4", "space_group": "Immm", "share_of_atoms": 0.611, "formation_energy_eV_per_atom": -1.095, "structure_is_from": "Alexandria"}, {"formula": "NdPt", "space_group": "Pnma", "share_of_atoms": 0.222, "formation_energy_eV_per_atom": -1.251, "structure_is_from": "the Materials Project"}, {"formula": "NdGa2", "space_group": "P6/mmm", "share_of_atoms": 0.167, "formation_energy_eV_per_atom": -0.815, "structure_is_from": "the Materials Project"}], "energy_above_that_mixture_meV_per_atom": -44}, "structure": {"cell": {"a": 7.179, "b": 4.482, "c": 7.735}, "sites": [["Nd", "4c", 0.0176, 0.25, 0.1973], ["Pt", "4c", 0.2856, 0.25, 0.9037], ["Ga", "4c", 0.1693, 0.25, 0.5767]], "relaxed_in": "r²SCAN", "before_relaxation": {"source": "a calculated one from the Materials Project", "space_group": "Pnma", "cell": {"a": 7.18, "b": 4.498, "c": 7.706}, "sites": [["Nd", "4c", 0.0183, 0.25, 0.197], ["Pt", "4c", 0.2864, 0.25, 0.9034], ["Ga", "4c", 0.1695, 0.25, 0.577]]}}, "notes_on_the_results": {"notes": ["Learned potentials relaxed some other structures of this formula and put them higher, and DFT didn't calculate them, so one may still be lower. The nearest is in space group P-62m, and is estimated to lie about 40 meV per atom higher.", "The relaxed crystal is itself among the listed phases, one from the Materials Project, and the Materials Project or the COD lists a sample in its space group.", "No lower state came from starting with parallel or opposed spins."]}, "run_times": {"relaxation_and_ground_state": ["The learned potential PET-OMat, first guess at the structure, which DFT may not use (12 atoms): 10 s on 4 vCPUs (AMD EPYC).", "Our DFT code, r²SCAN single point, 7 runs (12 atoms): from 13 s (144 k-points, light settings) to 46 s (144 k-points, spin-polarised, light settings) on 4 vCPUs (AMD EPYC), summing to 3.5 min.", "Our DFT code, r²SCAN single point, 4 runs: from 15 s (12 atoms, 360 k-points) to 31 s (24 atoms, 72 k-points, spin-polarised, light settings) on 16 vCPUs (AMD EPYC), summing to 91 s.", "Our DFT code, r²SCAN relaxation (12 atoms, 160 k-points, 5 steps): 12 s on 16 vCPUs (AMD EPYC).", "Our DFT code, r²SCAN single point with band energies (12 atoms, 200 k-points, bands at 176 k-points): 17 s on 16 vCPUs (AMD EPYC)."]}}